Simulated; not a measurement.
{"formula": "C8H3BrO4Zn", "space_group": "P2_1/c", "property": "spin–orbit splittings at the band edges", "method": {"name": "r²SCAN with spin–orbit coupling", "program": "dft", "known_error": "In our tests on 11 semiconductors with no atom heavier than tellurium, r²SCAN's split-off energies were typically 5% under the measured ones (in Carrier and Wei, arXiv:cond-mat/0403409), while its gaps are usually too narrow, and its spin splittings have had only one test against measurement (Sakano et al., arXiv:1205.3005)."}, "notes": ["The bands, and so the gap, were made self-consistent with spin–orbit coupling, with no atom moved.", "The crystal has an inversion, which with time reversal keeps every level twofold, so no band's spins are split.", "Coordinates of k are in the reciprocal axes of the conventional cell.", "The remaining notes are on the crystal's structure and ground state.", "The gap in r²SCAN+rVV10 is typically 20 to 30% too narrow, by our tests."], "caution": "The crystal's structure or ground state is in some doubt; see the notes after the results.", "structure": {"cell": {"a": 4.65, "b": 15.316, "c": 11.474, "beta": 96.25}, "sites": [["Zn", "4e", 0.2085, 0.1003, 0.0133], ["H", "4e", 0.073, 0.692, 0.7732], ["H", "4e", 0.124, 0.0481, 0.4866], ["H", "4e", 0.3186, 0.5171, 0.1791], ["C", "4e", 0.2186, 0.542, 0.6776], ["C", "4e", 0.2533, 0.6613, 0.8248], ["C", "4e", 0.258, 0.7105, 0.4553], ["C", "4e", 0.2937, 0.08, 0.5427], ["C", "4e", 0.36, 0.5829, 0.7864], ["C", "4e", 0.3737, 0.702, 0.9273], ["C", "4e", 0.405, 0.1578, 0.5044], ["C", "4e", 0.4052, 0.0434, 0.6483], ["O", "4e", 0.0065, 0.1972, 0.0794], ["O", "4e", 0.03, 0.0695, 0.8608], ["O", "4e", 0.3536, 0.0189, 0.1332], ["O", "4e", 0.4164, 0.6539, 0.5095], ["Br", "4e", 0.2626, 0.1929, 0.3506]], "relaxed_in": "r²SCAN+rVV10", "starting_structure": "a measured one from the Crystallography Open Database"}, "values": {"r²SCAN_gap_without_the_coupling_eV": 3.47, "r²SCAN_gap_with_the_coupling_eV": 3.47, "valence_top_at": "zone-boundary point k = (0.5, 0, 0)", "conduction_bottom_at": "Γ", "valence_spin_splitting_meV": 0, "valence_spin_splitting_coefficient_α_eV_Å": 0, "conduction_spin_splitting_meV": 0, "conduction_spin_splitting_coefficient_α_eV_Å": 0}, "ground_state": {"method": "r²SCAN+rVV10", "program": "dft", "energy_above_hull_meV_per_atom": 231, "magnetic_order": "none"}, "notes_on_the_results": {"notes": ["Without the coupling, neither edge is a threefold level that lies clear of the other bands, so no split-off energy is given.", "The remaining notes are on the crystal's structure and ground state.", "Its volume ends 6% smaller than in the measured structure from which it began."]}, "run_times": {"this_property": ["r²SCAN single point, 2 runs (68 atoms): 11 s (12 k-points) and 16 s (56 k-points) on 16 vCPUs (AMD EPYC).", "r²SCAN single point with band energies, 2 runs (68 atoms, 12 k-points): 13 s (bands at 16 k-points) and 24 s (bands at 46 k-points) on 16 vCPUs (AMD EPYC).", "r²SCAN+SOC single point with band energies (68 atoms, 12 k-points, with a search for the band edges over many further k-points): 54 s on 16 vCPUs (AMD EPYC).", "Together these used 31 vCPU-minutes."]}}